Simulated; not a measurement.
{"formula": "CrRh5Cu2", "space_group": "I4/mmm", "property": "optical response and colour of a metal", "method": {"name": "r²SCAN", "program": "dft", "known_error": "In our tests on 21 metals, its reflectance near 633 nm missed the measured one by 4 percentage points in the median, but by 19 to 28 in copper, TiN and AuAl₂, and in an earlier test by 38 in VN."}, "notes": ["The spectrum is that of independent particles, without local fields or spin–orbit coupling. The free electrons' damping isn't calculated, but taken as 0.1 eV. The transitions between bands are smeared by 0.1 eV, and their lifetimes, which would smooth peaks and dips, are left out.", "A reflectance is a flat surface's at normal incidence, and the colour is that of its mirror reflection in daylight. They and ε are means over polarisations. The film is free-standing and has that mean ε, and the sunlight is AM1.5G. The sphere is far smaller than the wavelength, and a value for a range is a mean over photon energy. The dip is the lowest clear local minimum from 390 to 750 nm, and its place is only rough.", "r²SCAN puts the filled d bands of Cu too high, so any transitions from them begin too low, in a true metal by some tenths of an eV. These are the figures of the magnetic order that is given, and can change much with that order. The plasma energy and colour can be far off if the moments are false.", "The lowest plasmon is taken as the first energy at which ε₁ rises through zero with an ε₂ under 2, or under 5 if that zero is sharp. The strongest peak of energy loss can lie far higher. Over 8 eV ε₁ often grazes zero, so the plasmon can be many eV wide, and another zero could have counted. Its energy hasn't been tested against measurement.", "The remaining notes are on the crystal's structure and ground state.", "r²SCAN puts the magnetic metals Cr, Fe and Co too low in energy beside many of their compounds, so one that has been made can seem unstable, most of all where that element is among its competing phases.", "r²SCAN can give a metal moments that are too large, or that the real one lacks, and can choose the wrong order."], "values": {"unscreened_plasma_energy_of_free_electrons_eV": 5.44, "least_unscreened_plasma_energy_over_polarisations_eV": 4.91, "polarisation_of_plasmon_and_onset": "across c", "lowest_plasmon_eV": 23.42, "interband_onset_eV": null, "reflectance_percent": {"450 nm": 70, "550 nm": 72, "633 nm": 74, "650 nm": 74}, "permittivity_at_633_nm": {"ε1": -21, "ε2": 33}, "dip_in_reflectance": {"wavelength_nm": 400, "reflectance_percent": 67}, "interband_ε2": {"0.5 eV": 122, "0.75 eV": 112, "1 eV": 74, "1.25 eV": 55, "1.5 eV": 51, "2 eV": 31, "3 eV": 17, "5 eV": 5.0}, "plasmonic_quality_−ε1/ε2_at_633_nm": 0.64, "colour_CIELAB": {"L*": 88, "a*": 1, "b*": 2, "C*": 2}, "sunlight_absorbed_by_an_opaque_piece_percent": 25, "daylight_through_a_10_nm_film_percent": 13, "width_of_hyperbolic_range_eV": 0.0, "absorption_of_a_small_sphere_in_water_um2_per_um3": {"400 to 700 nm": 9.1, "700 to 1350 nm": 2.3}, "mean_interband_ε2_from_800_to_2500_nm": 80}, "structure": {"cell": {"a": 3.801, "c": 14.543}, "sites": [["Cr", "2a", 0, 0, 0], ["Rh", "2b", 0, 0, 0.5], ["Rh", "8g", 0, 0.5, 0.126], ["Cu", "4e", 0, 0, 0.2503]], "relaxed_in": "r²SCAN", "starting_structure": "a calculated one from the Alexandria database"}, "ground_state": {"method": "r²SCAN", "program": "dft", "energy_above_hull_meV_per_atom": 38, "magnetic_order": "ferromagnetic"}, "notes_on_the_results": {"notes": ["The free electrons' plasma energy is 5.44 eV (5.7 across c and 4.9 along c). The plasmon is given for light polarised across c, where the crystal conducts best. That polarisation's ε₁ first rises through zero at 9.40 eV, but with an ε₂ of 2.0 that is too damped to count as a plasmon. With such a loss a zero counts only if its width is under a fifth of its energy, and this one's width is 4.69 eV. The lowest zero that is sharp, or has little loss, is the plasmon at 23.42 eV.", "For light polarised across c, the ε₂ of the transitions between bands is already over 1 at 0.3 eV, the lowest energy that is looked at, so no onset is given. A clear window, in which it stays under 1 just above the plasmon, is looked for only where the plasmon lies under 5 eV.", "The absorption of a small sphere of it in water has no strong, clear peak between 0.5 and 5 eV, but rises to 95 μm² per μm³ by 5 eV. The sphere's plasmon needs ε₁ near −3.5 and a small ε₂."]}, "run_times": {"this_property": ["r²SCAN single point with independent-particle optics (8 atoms, 972 k-points, 486-point k-mesh for the optics, 136 bands, k·p interpolation between the k-points, spin-polarised): 2.4 min on 4 vCPUs (AMD EPYC)."]}}